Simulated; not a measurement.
{"material": "amorphous Pr₂Zr₂O₇ on GaN", "family": "amorphous insulators on GaN and silicon carbide", "design": {"channel": "GaN", "host": "Zr", "guest": "Pr", "share": 0.5, "nitrogen": 0}, "what": "one cell of amorphous Pr₂Zr₂O₇", "formula": "Pr18Zr18O63", "method": "Quenched from the melt with the learned potential PET-MAD, which also gave the vibrations, and relaxed with its cell in r²SCAN (our DFT code). The gap with vibrations is from one snapshot, so its difference from the gap at rest is noisy. A gap is at Γ. It passes over one filled level for every 20 anions, and up to as many empty ones that are spread over fewer than ten atoms. The optical permittivity is from r²SCAN in VASP.", "check_against_measurements": {"summary": "Barriers for holes were compared with 18 photoemission values from three groups, mostly of simple oxides on GaN. A change of insulator within one group's values was 0.63 eV off, against 1.03 eV for predicting no change, but among the metal oxides alone it was hardly better than predicting no change. Barriers for electrons failed the same check (1.6 eV off, no better than no change), and oxynitrides, the interface's own dipole and the other properties are unchecked.", "properties": {"barrier for holes": {"bar": "missed, with an error in a change of 0.63 eV, where 0.5 was allowed and predicting no change gives 1.03", "least_change_taken_as_resolved": "0.65 eV"}}, "failed": {"barrier for electrons": "an error in a change of 1.63 eV, against a bar of 0.50 and 1.60 for predicting no change"}}, "known_limit": "Against 12 measured cases on GaN and SiC, ten of this method's conduction edges were within about 0.8 eV, as often high as low. MgO's was about 3 eV too low, and that of an oxide of Al and Ti 1.5 eV too high. So a change in the barrier for electrons between insulators was no better than predicting none. Where our DFT code holds a lanthanide's 4f shell in the core, it uses pslibrary's PAW files with an added f projector. That projector was set by agreement with VASP, so a repeat in VASP isn't wholly independent.", "caveats": ["The learned potential treated Pr as La. DFT has Pr with its 4f shell in the core, so the edges leave out any 4f levels.", "By our own rule, a cell is partly crystallised if its cations' strongest Bragg peak is over half a perfect crystal's. Glassy ones have 0.15 to 0.4 of it, and some lie between.", "The hybrid's gaps of these glasses can miss those of real films by about 2 eV either way. Silica's is 9.9 eV against a measured 8.9 (Afanas'ev and Stesmans, 2000), and MgO's barriers on GaN are 2.3 eV for holes and 0.1 for electrons, against a measured 1.2 and 2.8 (Supardan and colleagues, 2019)."], "quench_ps": 13.8, "partly_crystallised": false, "density_g_cm3": 5.842, "optical_permittivity_zz": 4.264, "gap_ev": {"r2scan": 3.993, "hse06": 4.999, "dielectric_dependent_pbe0": 5.611, "dielectric_dependent_pbe0_with_vibrations": 5.32}, "cations": {"Pr": {"anions_around": 6.889, "median_bond_angstrom": 2.462}, "Zr": {"anions_around": 6.0, "median_bond_angstrom": 2.107}}, "largest_force_left_ev_angstrom": 0.046, "structure_from_learned_potential": {"lattice_angstrom": [[11.479, 0.0, 0.0], [0.0, 11.479, 0.0], [0.0, 0.0, 11.479]], "sites_fractional": [["O", 0.1748, 0.0067, 0.8548], ["Zr", 0.2976, 0.039, 0.7034], ["O", 0.1151, 0.3699, 0.0527], ["O", 0.5879, 0.5142, 0.4299], ["Zr", 0.2433, 0.7047, 0.18], ["Zr", 0.9361, 0.8066, 0.5667], ["O", 0.014, 0.1867, 0.4096], ["Zr", 0.4805, 0.4859, 0.2811], ["O", 0.4894, 0.6853, 0.8577], ["O", 0.3079, 0.2033, 0.04], ["Pr", 0.7082, 0.6188, 0.7964], ["O", 0.1478, 0.4068, 0.8145], ["O", 0.93, 0.5048, 0.9345], ["O", 0.0887, 0.667, 0.5725], ["O", 0.8492, 0.7035, 0.1807], ["Pr", 0.5323, 0.7175, 0.0654], ["Pr", 0.1857, 0.5031, 0.4442], ["Pr", 0.7074, 0.6732, 0.3561], ["O", 0.8427, 0.296, 0.2119], ["Pr", 0.3258, 0.9768, 0.0139], ["O", 0.5873, 0.1451, 0.0492], ["O", 0.5946, 0.1982, 0.4592], ["Zr", 0.2112, 0.7853, 0.51], ["Pr", 0.9049, 0.0286, 0.7653], ["O", 0.1101, 0.3903, 0.2947], ["O", 0.7245, 0.1819, 0.7463], ["O", 0.3573, 0.6807, 0.5055], ["O", 0.361, 0.402, 0.1761], ["O", 0.1618, 0.6757, 0.3395], ["Zr", 0.3112, 0.3783, 0.7397], ["Zr", 0.3274, 0.6208, 0.8653], ["O", 0.2806, 0.7984, 0.9141], ["Pr", 0.6054, 0.0369, 0.8652], ["O", 0.0353, 0.8898, 0.691], ["O", 0.0656, 0.639, 0.1292], ["O", 0.7611, 0.9712, 0.0311], ["O", 0.5784, 0.3394, 0.2289], ["O", 0.6146, 0.824, 0.2233], ["O", 0.4716, 0.3736, 0.6354], ["Zr", 0.4504, 0.8468, 0.3258], ["Zr", 0.2192, 0.2864, 0.1826], ["Pr", 0.1324, 0.2152, 0.912], ["Pr", 0.148, 0.0287, 0.3314], ["O", 0.7937, 0.3063, 0.4441], ["O", 0.4066, 0.651, 0.2637], ["O", 0.9294, 0.156, 0.941], ["Zr", 0.6933, 0.2445, 0.3138], ["O", 0.1063, 0.141, 0.1523], ["Pr", 0.476, 0.8102, 0.6742], ["Zr", 0.0832, 0.2319, 0.5622], ["O", 0.8618, 0.5119, 0.316], ["O", 0.2978, 0.2047, 0.7728], ["O", 0.0647, 0.8671, 0.437], ["O", 0.6193, 0.5723, 0.1903], ["O", 0.2638, 0.856, 0.6686], ["O", 0.417, 0.9893, 0.8261], ["O", 0.6414, 0.9095, 0.7148], ["Zr", 0.9994, 0.762, 0.2718], ["Pr", 0.6511, 0.0024, 0.5232], ["O", 0.3876, 0.4449, 0.8861], ["O", 0.3773, 0.4373, 0.4199], ["O", 0.9318, 0.9086, 0.1917], ["Pr", 0.3865, 0.2151, 0.4786], ["O", 0.2741, 0.5958, 0.035], ["O", 0.7313, 0.081, 0.2694], ["O", 0.0127, 0.4039, 0.5239], ["O", 0.8005, 0.4451, 0.7211], ["Pr", 0.0016, 0.5315, 0.7041], ["Zr", 0.459, 0.5393, 0.5565], ["O", 0.4889, 0.0115, 0.2816], ["O", 0.1291, 0.6442, 0.8437], ["O", 0.4436, 0.042, 0.5982], ["O", 0.0047, 0.1936, 0.7115], ["O", 0.2772, 0.1892, 0.3178], ["Zr", 0.8508, 0.8235, 0.0459], ["O", 0.9747, 0.8537, 0.924], ["Pr", 0.6791, 0.3305, 0.6044], ["O", 0.2296, 0.3367, 0.5764], ["Zr", 0.1257, 0.8296, 0.831], ["O", 0.8407, 0.9541, 0.5786], ["O", 0.6765, 0.4211, 0.9645], ["O", 0.369, 0.8309, 0.1545], ["O", 0.3007, 0.8969, 0.4017], ["O", 0.5806, 0.6298, 0.6406], ["Zr", 0.9416, 0.3643, 0.3552], ["Pr", 0.908, 0.1067, 0.1379], ["Zr", 0.0953, 0.5308, 0.9941], ["Pr", 0.8201, 0.3191, 0.8784], ["O", 0.3224, 0.5571, 0.6934], ["Pr", 0.4862, 0.3228, 0.0304], ["O", 0.5652, 0.8291, 0.4633], ["O", 0.1463, 0.8507, 0.1943], ["O", 0.7308, 0.7098, 0.9786], ["O", 0.8667, 0.6901, 0.6834], ["O", 0.8805, 0.7455, 0.4107], ["Pr", 0.8002, 0.5104, 0.1176], ["O", 0.529, 0.9191, 0.0185], ["Zr", 0.6128, 0.9993, 0.1559], ["O", 0.2065, 0.1013, 0.5531]]}, "structure_after_r2scan": {"lattice_angstrom": [[11.56, 0.063, 0.01], [0.063, 11.462, 0.102], [0.01, 0.102, 11.126]], "sites_fractional": [["O", 0.1746, 0.0042, 0.8595], ["Zr", 0.2943, 0.0286, 0.7057], ["O", 0.1128, 0.3641, 0.0475], ["O", 0.5914, 0.5155, 0.4327], ["Zr", 0.2448, 0.7168, 0.1599], ["Zr", 0.9364, 0.8081, 0.5675], ["O", 0.0158, 0.1811, 0.404], ["Zr", 0.4843, 0.4918, 0.2778], ["O", 0.4684, 0.6961, 0.8629], ["O", 0.3146, 0.2048, 0.03], ["Pr", 0.7159, 0.6078, 0.801], ["O", 0.1446, 0.4019, 0.8047], ["O", 0.9237, 0.5037, 0.9339], ["O", 0.0958, 0.6568, 0.5676], ["O", 0.8522, 0.6977, 0.1796], ["Pr", 0.5281, 0.734, 0.067], ["Pr", 0.183, 0.5006, 0.4355], ["Pr", 0.7128, 0.6774, 0.357], ["O", 0.8468, 0.2951, 0.1973], ["Pr", 0.316, 0.9867, 0.026], ["O", 0.5971, 0.1583, 0.0673], ["O", 0.5905, 0.2079, 0.4489], ["Zr", 0.2133, 0.7805, 0.5168], ["Pr", 0.8909, 0.0216, 0.7669], ["O", 0.1116, 0.3857, 0.288], ["O", 0.716, 0.1889, 0.7489], ["O", 0.3794, 0.7033, 0.4967], ["O", 0.3692, 0.3928, 0.1794], ["O", 0.174, 0.6815, 0.3329], ["Zr", 0.3083, 0.3718, 0.7323], ["Zr", 0.3194, 0.6142, 0.8618], ["O", 0.2559, 0.7935, 0.9644], ["Pr", 0.595, 0.0478, 0.8693], ["O", 0.036, 0.8884, 0.6955], ["O", 0.0679, 0.6462, 0.1258], ["O", 0.7542, 0.9783, 0.0282], ["O", 0.598, 0.3635, 0.2124], ["O", 0.628, 0.8281, 0.2244], ["O", 0.4707, 0.3711, 0.633], ["Zr", 0.4451, 0.8376, 0.3468], ["Zr", 0.2254, 0.2825, 0.1749], ["Pr", 0.1258, 0.2093, 0.9067], ["Pr", 0.1497, 0.0261, 0.3328], ["O", 0.7964, 0.2975, 0.4385], ["O", 0.4057, 0.6512, 0.2417], ["O", 0.9267, 0.1536, 0.9393], ["Zr", 0.6961, 0.2483, 0.3023], ["O", 0.1147, 0.1318, 0.1384], ["Pr", 0.4886, 0.8172, 0.6814], ["Zr", 0.0844, 0.2269, 0.5603], ["O", 0.8562, 0.505, 0.3158], ["O", 0.2955, 0.1979, 0.7658], ["O", 0.0688, 0.8643, 0.4409], ["O", 0.6176, 0.5879, 0.1898], ["O", 0.2671, 0.841, 0.6852], ["O", 0.4128, 0.9792, 0.8313], ["O", 0.6528, 0.9211, 0.7274], ["Zr", 0.0048, 0.7618, 0.2689], ["Pr", 0.6499, 0.0069, 0.5078], ["O", 0.3866, 0.4449, 0.8774], ["O", 0.377, 0.4538, 0.4194], ["O", 0.9242, 0.9059, 0.1947], ["Pr", 0.3874, 0.2058, 0.4791], ["O", 0.2672, 0.5774, 0.0329], ["O", 0.7383, 0.08, 0.2797], ["O", 0.0148, 0.3998, 0.5211], ["O", 0.8075, 0.4405, 0.7111], ["Pr", 0.0002, 0.5269, 0.6989], ["Zr", 0.4589, 0.5447, 0.5592], ["O", 0.5068, 0.0055, 0.3185], ["O", 0.1271, 0.6439, 0.8423], ["O", 0.4457, 0.0354, 0.5996], ["O", 0.0035, 0.1831, 0.7108], ["O", 0.2834, 0.1796, 0.3105], ["Zr", 0.837, 0.8246, 0.0495], ["O", 0.9611, 0.8598, 0.9249], ["Pr", 0.6746, 0.3363, 0.5969], ["O", 0.2329, 0.3296, 0.5647], ["Zr", 0.1179, 0.8301, 0.8478], ["O", 0.8385, 0.9523, 0.5711], ["O", 0.6705, 0.4315, 0.9485], ["O", 0.3709, 0.8495, 0.1762], ["O", 0.3008, 0.9045, 0.4145], ["O", 0.579, 0.6252, 0.6541], ["Zr", 0.9425, 0.361, 0.349], ["Pr", 0.9115, 0.1023, 0.1377], ["Zr", 0.09, 0.5284, 0.9958], ["Pr", 0.8169, 0.3163, 0.8763], ["O", 0.3146, 0.5539, 0.6797], ["Pr", 0.4907, 0.3284, 0.0272], ["O", 0.5825, 0.8217, 0.4713], ["O", 0.1444, 0.8623, 0.1893], ["O", 0.721, 0.7121, 0.9783], ["O", 0.8697, 0.6895, 0.6876], ["O", 0.892, 0.7333, 0.4125], ["Pr", 0.7857, 0.5098, 0.1157], ["O", 0.52, 0.9383, 0.0316], ["Zr", 0.6123, 0.0028, 0.1709], ["O", 0.2066, 0.0943, 0.5512]]}, "run_times": ["r²SCAN and HSE06 on the channel's crystal in our DFT code (4 atoms): 11 s on 16 vCPUs (Intel Xeon).", "melt, quench and vibrations of the glass with PET-MAD, 6 runs (99 atoms): 1,091 to 2,233 s each on 4 vCPUs (AMD EPYC, Intel Xeon).", "r²SCAN relaxation of the glass in our DFT code, 6 runs (99 atoms): 152 to 2,165 s each on 16 vCPUs (AMD EPYC, Intel Xeon).", "levels of the glass in our DFT code, once with HSE06 and twice with dielectric-dependent PBE0, 6 runs (99 atoms): 219 to 411 s each on 16 vCPUs (AMD EPYC, Intel Xeon).", "melt and quench of the insulator on the channel with PET-MAD, 10 runs (276 atoms): 781 to 1,688 s each on 16 vCPUs (AMD EPYC, Intel Xeon).", "r²SCAN relaxation of the stack in our DFT code, 10 runs (366 atoms): 425 to 1,425 s each on 16 vCPUs (Intel Xeon)."]}